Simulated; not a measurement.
{"formula": "Rb3FeBr5", "space_group": "Ibam", "property": "magnetic ground state among collinear orders", "method": {"name": "r²SCAN+U+rVV10 (U = 2.5 eV on Fe)", "program": "dft", "known_error": "On oxides and halides with a U in our tests, it told rightly whether a magnet has a net moment or is an antiferromagnet in 158 of 184, missed measured ordered moments by 0.3 μB on average, and gave an order to 10 of 11 that really have none. Its competing phases and elements may have used any of our builds. Put on one zero, their energies agreed within 0.13 meV per atom in nine of ten, but about one magnetic run in fifty ended in another state."}, "notes": ["The moments are spins alone, and a site's is that within a sphere whose radius is about 0.4 of its atom's shortest bond.", "A label such as Br2 counts that element's sites, in the structure's order.", "In our tests on five chlorides and bromides, the gap in r²SCAN with a U was up to 1.5 eV too narrow.", "With a U, an order of the d orbitals can distort a crystal far more than it really does."], "caution": "Some of these results are doubtful; see the notes after them.", "values": {"magnetic_order": "antiferromagnetic", "kind_of_order_is_decided_in_this_method": false, "net_moment_μB_per_formula_unit": 0.0, "site_moments_μB": {"Fe": [3.54, -3.54], "Br2": [0.03, -0.03]}, "list_of_orders": [{"order": "the ground state's order (spins opposed in all of the Fe–Fe pairs at 6.39 Å and all at 7.50 Å)", "energy_meV_per_magnetic_atom": -0.2}, {"order": "spins opposed in none of the Fe–Fe pairs at 6.39 Å and all at 7.50 Å", "energy_meV_per_magnetic_atom": -0.1}, {"order": "spins opposed in half of the Fe–Fe pairs at 6.39 Å and all at 7.50 Å", "energy_meV_per_magnetic_atom": -0.1}, {"order": "spins opposed in half of the Fe–Fe pairs at 6.39 Å and half at 7.50 Å", "energy_meV_per_magnetic_atom": -0.1}, {"order": "parallel spins", "energy_meV_per_magnetic_atom": 0}]}, "structure": {"cell": {"a": 8.98, "b": 9.099, "c": 15.006}, "sites": [["Rb", "4a", 0, 0, 0.25], ["Rb", "8j", 0.1551, 0.3452, 0], ["Fe", "4b", 0.5, 0, 0.25], ["Br", "4c", 0, 0, 0], ["Br", "16k", 0.1492, 0.3457, 0.3491]], "relaxed_in": "r²SCAN+U+rVV10 (U = 2.5 eV on Fe)", "starting_structure": "a calculated one from the Alexandria database"}, "ground_state": {"method": "r²SCAN+U+rVV10", "program": "dft", "energy_above_hull_meV_per_atom": 2}, "notes_on_the_results": {"notes": ["By their coarse meshes of k-points, the list's energies can be several meV off.", "The lowest orders that were compared lie within 1 meV per magnetic atom of each other, so in this method the crystal would order only below about 10 K, if at all, unless other pairs of spins couple more strongly.", "The crystal's relaxation began in space group I4/mcm with 18 atoms in the primitive cell, and didn't keep that symmetry.", "The magnetic order is undecided, since the lowest states are too close to rank with confidence. One of them has a net moment of 4.0 μB per formula unit, and the values are for another. Spins are opposed in all of the Fe–Fe pairs at 6.39 Å and in all at 7.50 Å. The spins form alternating (011) layers, 3.9 Å apart. In the usual tetragonal axes of the undistorted crystal, they are (101) layers. With its spins parallel, the net moment is 4.00 μB per formula unit, which counts the spin outside the spheres too.", "This is the lowest state found from eight collinear starts. The list's distances and energies, per Fe, are from rougher runs with fewer k-points, on the structure relaxed from parallel spins. With the full k-points, and relaxed only where that promised a gain, this state lies 0.1 meV per Fe below parallel spins. Relaxing this order promised next to no gain, so its structure is the one to which the parallel start relaxed. The gap depends on the order: in r²SCAN+U+rVV10 and on the same k-points, another state, with a net moment of 4.0 μB per formula unit, has a gap that is 0.10 eV narrower. The list leaves out further states, from 0.0 up.", "The electrons with a U may settle in several states, and this is the lowest that a search found in this cell. The orbitals with a U have less symmetry than the starting structure, and the atoms were free to follow. A run that starts from free atoms' orbitals, with high parallel spins, ends instead in another insulating state. That lies 4 meV per atom above the lowest state that a search of the orbitals finds, with both on a starting guess that a learned potential had relaxed and DFT hadn't."]}}